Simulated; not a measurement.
{"formula": "Mn2Al3", "space_group": "P4_132", "property": "electron–phonon coupling and superconductivity", "method": {"name": "An attempt at harmonic phonons and their coupling to the electrons by linear response in r²SCAN, without spin–orbit coupling, and then at the isotropic Eliashberg equations, with an assumed μ* of 0.13, the conventional value (arXiv:cond-mat/9604124), which we take at the phonons' root mean square energy", "program": "dft", "known_error": "In our tests on 39 superconductors it gave 0.3 to 5.5 times the measured transition temperature, and typically 1.3 times, on 20 its λ was typically 1.5 times the value inferred from experiment, and a few metals that hardly superconduct, or don't, got transitions of up to 12 K."}, "notes": ["The remaining notes are on the crystal's structure and ground state.", "r²SCAN can give a metal moments that are too large, or that the real one lacks, and can choose the wrong order."], "caution": "Some of these results are doubtful; see the notes after them.", "values": {"electron_phonon_coupling_lambda": null, "superconducting_temperature_K": null}, "structure": {"cell": {"a": 6.538}, "sites": [["Mn", "8c", 0.0638, 0.0638, 0.0638], ["Al", "12d", 0.125, 0.2011, 0.4511]], "relaxed_in": "r²SCAN", "starting_structure": "a calculated one from the Materials Project"}, "ground_state": {"method": "r²SCAN", "program": "dft", "energy_above_hull_meV_per_atom": 92, "magnetic_order": "antiferromagnetic"}, "notes_on_the_results": {"notes": ["No value is given. The ground state has moments, which a run in PBEsol didn't keep, and this calculation is of the crystal without them.", "The run's numbers follow all the same. They may be far off.", "The DFT code relaxed the crystal again in r²SCAN, where its volume is 8.9% smaller. Linear response gave its harmonic phonons and their coupling to the electrons, on a mesh that stands for a supercell 13 Å wide. The electrons' smearing of 0.4 eV, with which the phonons were calculated, can hide a weak charge-density wave. For the sums over the Fermi surface, the phonons and their coupling were interpolated onto a much denser mesh.", "Coupling: λ = 0.31, with 0.40 states per eV per atom at r²SCAN's Fermi level. The density of states is averaged over much less than 0.1 eV, and a mean over that range differs from it. The phonons that couple have a logarithmic mean of 24.0 meV and a root mean square of 28.3 meV, so λ⟨ω²⟩ = 245 meV². That product goes inversely as the mass of the atoms that move, so it weighs light atoms most, and compares the strength of scattering only between crystals of like masses. The highest phonon is 54.4 meV.", "Phonons under 25.7 meV give half of λ. By wavevector, the 41% of the zone that couples most strongly gives half. The three lowest of the 60 branches give 14%. By the atoms that move, Mn gives 0.16 and Al gives 0.15.", "Transition: the isotropic Eliashberg equations give none down to 0.1 K with an assumed repulsion of μ* = 0.13, and 0.15 K with 0.10.", "The coupling makes the electrons 1 + λ = 1.31 times as heavy, and with that their heat capacity over the temperature is γ = 6.09 mJ/(mol K²) per formula unit. The bands alone give a plasma energy of E = 2.2 eV and a Fermi speed of v = 0.24 × 10⁶ m/s, in the mean over directions. With no isotropic transition, no gap, penetration depth or coherence length is given.", "With an eighth of the points on the mesh for the Fermi surface, λ comes out 1% higher. The density of states on the mesh for the Fermi surface is 8% below the converged one, so λ is probably about as much too low. The figure that is given for the states at the Fermi level is the converged one, and not the mesh's. There were 2 runs, in which the phonons' mesh, the k-points and the Fermi surface's mesh stood for supercells of the following widths. At 13, 38 and 89 Å, the Fermi surface wasn't well resolved, and λ was 0.31. The run at 13, 38 and 127 Å gave this result. The phonons' own mesh wasn't refined.", "The remaining notes are on the crystal's structure and ground state.", "In its magnetic order, a distortion strains the crystal by up to 0.9% and shifts atoms by up to 0.04 Å, which is averaged out in the structure that is given."]}, "run_times": {"this_property": ["r²SCAN single point, 2 runs (20 atoms): 8 s (32 k-points) and 22 s (500 k-points) on 4 vCPUs (AMD EPYC).", "r²SCAN relaxation (20 atoms, 128 k-points, 5 steps): 13 s on 16 vCPUs (AMD EPYC).", "r²SCAN DFPT electron–phonon coupling with its ground state, Boltzmann resistivity and Eliashberg equations, 2 runs (20 atoms, 6×6×6 k-mesh, 2×2×2 q-mesh): 3.8 h (14×14×14 fine k- and q-mesh) and 4.1 h (20×20×20 fine k- and q-mesh) on 60 vCPUs (Intel Xeon).", "Together these used 475 vCPU-hours.", "Of these, the runs added for the Boltzmann equation for a metal (methods run: r²SCAN, r²SCAN DFPT) used 231 vCPU-hours.", "Of these, the runs added for Eliashberg theory (methods run: r²SCAN DFPT) used 244 vCPU-hours.", "A calculation may also rest on runs that weren't added for it."]}}